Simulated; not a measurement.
{"formula": "WPt2Cu", "space_group": "P4/mmm", "property": "electric field gradients and quadrupole couplings", "method": {"name": "r²SCAN", "program": "dft", "known_error": "These runs use's own PAW data, which differ from the ground state's."}, "notes": ["The gradients are for atoms at rest. Vzz is the tensor's principal value of largest size. A coupling is the size of eQVzz/h, for the isotope's tabulated quadrupole moment Q (Stone, IAEA, INDC(NDS)-0833, 2021).", "Spin–orbit coupling is left out, which can move the gradients at and beside W and Pt. In our tests it moved some heavy elements' by next to nothing, and Bi's in Bi₂Se₃ by over half.", "We haven't compared a gradient at W and Pt with measurement, so the known error doesn't cover it."], "caution": "Some of these results are doubtful; see the notes after them.", "values": {"sites": {"W": {"Vzz_1e21_V_per_m2": 3.75, "asymmetry": 0.0}, "Pt": {"Vzz_1e21_V_per_m2": 1.84, "asymmetry": 0.0, "Vzz_axis": "along c"}, "Cu": {"Vzz_1e21_V_per_m2": 2.14, "asymmetry": 0.0, "isotope": "63Cu", "quadrupole_coupling_size_MHz": 11.4, "highest_NQR_line_MHz": 5.7}}}, "structure": {"cell": {"a": 2.776, "c": 7.455}, "sites": [["W", "1a", 0, 0, 0], ["Pt", "2h", 0.5, 0.5, 0.2563], ["Cu", "1b", 0, 0, 0.5]], "relaxed_in": "r²SCAN", "starting_structure": "a calculated one from the Alexandria database"}, "ground_state": {"method": "r²SCAN", "program": "dft", "energy_above_hull_meV_per_atom": 1, "magnetic_order": "none"}, "notes_on_the_results": {"notes": ["By Löwdin's projections in the DFT code, Pt's d orbitals hold 8.94 electrons, and dxy + dx²−y² − (dxz + dyz)/2 − dz² is −0.01, with z along the axis of Vzz. These counts move charge from anions to cations, so they compare only between sites with like neighbours, and to about 0.03 electron. A positive imbalance makes Vzz more positive, but uneven p orbitals, which aren't counted, often outweigh it.", "The gradient at Pt is what is left of large parts that cancel.", "At W and Cu, a coarser mesh of k-points may change the gradient by up to a quarter, or by 0.04 × 10²¹ V/m² where it is small."]}, "run_times": {"this_property": ["r²SCAN single point with electric field gradients (4 atoms, 17,600 k-points): 1.9 min on 4 vCPUs (Intel Xeon).", "r²SCAN single point with electric field gradients on a coarser k-mesh as a check (4 atoms, 6,776 k-points): 36 s on 4 vCPUs (Intel Xeon).", "r²SCAN single point (4 atoms, 3,468 k-points): 28 s on 4 vCPUs (AMD EPYC).", "Together these used 12 vCPU-minutes."]}}